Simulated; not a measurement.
{"material": "amorphous Ge₄₉Se₂₉Te₁₇S₅", "family": "selector and phase-change alloys", "design": {"base": "Ge", "second": "S", "second_percent": 5, "third": "Te", "third_percent": 17, "fourth": "Se", "fourth_percent": 29}, "nominal_atomic_percent": {"Ge": 49.0, "S": 5.0, "Se": 29.0, "Te": 17.0}, "method": "One cell of this glass, which learned potentials quenched from the melt and DFT then relaxed. One cell's values scatter about the glass's. The melts were cooled under a load, which was chosen to bring six trial glasses near their measured densities. So fast a quench leaves more disorder than a real glass has, and the composition may really crystallise or unmix. VASP then calculated the cells in r²SCAN+rVV10 at one k-point, without spin. A cell counts as relaxed if no force is over 0.15 eV/Å. A learned potential proposes how the ions follow a strain or a field, and directions in which it slides are pinned. That can leave one cell's modulus a fifth too high. The moduli are Voigt's averages, an upper bound. Neighbours are counted within 0.4 Å of the sum of their covalent radii but not across four-membered rings, and their means are over the atoms. The mean bond length averages each kind of bond's median. The formation energy is from the elements' crystals and molecules, whose runs had their own cutoff and k-meshes, with no correction. The electrons' responses are plain r²SCAN's. The spectrum is of independent electrons on a finer mesh, with the empty bands raised by HSE06's shift. Tauc's line is fitted where α is 100,000 to 400,000 per cm. The index is at 1550 nm, from that spectrum alone. The index leaves out the defects' absorption, below the Tauc gap or under 0.25 eV in r²SCAN. A nearly gapless cell's index can be a fifth from the others'.", "check_against_measurements": {"summary": "Against measurements on chalcogenide films and glasses, this method's mean error, and its root-mean-square error in a change, were: density 3% low and 4% (32 cases, and 1 with no value); Young's modulus 14% low and 20% (32 cases); index 7% high and 11% (18 cases); dielectric constant κ 4% high and 24% (8 cases, and 2 with no value); Tauc gap 22% low and 29% (27 cases). Over amorphous materials of all sorts, they were 1% high and 2% for 50 bond lengths, and 1% high and 13% for 53 coordination numbers. Between like materials the Tauc gap did no better than predicting no change. There were too few cases to judge dielectric constant κ. No formation energy or thermal conductivity was compared.", "properties": {"density": {"bar": "met", "least_change_taken_as_resolved": "10%"}, "Young's modulus": {"bar": "missed, with an error in a change of 20%, against a bar of 13% and 44% for predicting no change", "least_change_taken_as_resolved": "22%"}, "refractive index": {"bar": "missed, with an error in a change of 11%, against a bar of 3.5% and 22% for predicting no change", "least_change_taken_as_resolved": "13%"}, "mean bond length": {"bar": "missed, with an error in a change of 2.7% among films, against a bar of 2% and 22% for predicting no change", "least_change_taken_as_resolved": "4%"}, "mean coordination number": {"bar": "missed, with an error in a change of 13% (15% among films), against a bar of 10% and 69% for predicting no change", "least_change_taken_as_resolved": "17%"}}, "failed": {"Tauc gap, between like materials": "an error in a change of 29%, against a bar of 9% and 24% for predicting no change"}}, "atoms_in_the_cell": {"Ge": 49, "S": 5, "Se": 29, "Te": 17}, "density_g_per_cm3": 5.045, "youngs_modulus_gpa": 33.229, "mean_coordination": 2.94, "mean_bond_length_angstrom": 2.576, "formation_energy_ev_per_atom": -0.06, "refractive_index": 4.186, "tauc_gap_ev": 0.635, "bulk_modulus_gpa": 23.765, "shear_modulus_gpa": 13.114, "hse06_gap_between_levels_at_gamma_ev": 0.881, "failures": ["It gave no response to a field. The electrons didn't reach self-consistency."], "structure_from_the_learned_potential": {"cubic_cell_side_angstrom": 13.939, "positions_angstrom": {"Ge": [[9.353, 3.695, 7.067], [4.427, 5.655, 9.007], [2.944, 6.235, 4.624], [5.887, 8.998, 4.297], [1.574, 6.789, 7.084], [5.678, 10.578, 7.964], [6.744, 11.739, 11.851], [5.487, 6.102, 1.839], [10.59, 12.268, 11.96], [3.764, 2.766, 6.349], [0.028, 7.943, 2.172], [10.987, 7.076, 4.422], [4.153, 13.275, 8.798], [2.675, 11.831, 10.21], [3.314, 6.731, 12.798], [4.961, 10.534, 0.562], [10.72, 13.838, 1.859], [10.256, 5.4, 9.019], [8.596, 3.703, 0.297], [12.492, 7.851, 6.276], [3.17, 9.128, 13.509], [10.909, 0.653, 8.446], [0.556, 13.866, 7.537], [3.022, 2.507, 2.848], [13.361, 9.147, 12.17], [2.566, 4.465, 13.576], [7.431, 7.867, 8.699], [13.153, 12.407, 10.629], [13.555, 5.768, 10.618], [6.414, 4.311, 12.489], [9.422, 3.29, 2.664], [11.184, 8.977, 8.426], [5.028, 10.999, 2.97], [3.351, 12.898, 3.406], [12.054, 4.814, 13.538], [13.415, 2.847, 0.727], [10.097, 11.381, 4.395], [3.342, 2.019, 11.331], [10.039, 2.142, 12.609], [0.15, 13.886, 4.011], [0.481, 5.078, 4.361], [8.626, 11.493, 1.036], [6.514, 0.791, 2.144], [12.02, 9.677, 2.036], [4.532, 7.707, 5.911], [3.245, 7.417, 10.402], [7.619, 0.849, 8.322], [9.231, 7.53, 11.709], [9.993, 12.368, 7.926]], "S": [[3.798, 9.185, 7.361], [4.768, 12.484, 6.877], [9.264, 1.397, 9.787], [8.158, 13.147, 6.895], [10.176, 9.076, 3.361]], "Se": [[7.123, 7.707, 2.755], [5.727, 6.677, 13.012], [4.775, 0.79, 4.056], [6.066, 6.205, 7.25], [8.409, 13.177, 13.093], [12.273, 6.006, 2.767], [1.804, 12.438, 5.146], [7.063, 12.328, 2.915], [6.029, 0.203, 10.021], [7.062, 2.732, 7.06], [3.826, 9.784, 11.084], [12.26, 12.001, 2.91], [1.024, 7.69, 9.574], [13.766, 6.679, 12.999], [11.494, 11.285, 6.438], [11.028, 1.987, 6.503], [13.355, 5.535, 6.666], [2.55, 1.085, 8.581], [5.135, 3.764, 10.307], [11.482, 7.432, 10.502], [8.118, 5.758, 10.275], [1.355, 3.476, 11.797], [2.602, 4.583, 7.925], [1.259, 4.45, 1.655], [12.97, 0.777, 9.642], [9.514, 7.329, 7.445], [7.123, 9.82, 13.73], [11.516, 3.759, 11.451], [8.24, 1.562, 3.762]], "Te": [[12.001, 0.38, 13.453], [0.359, 8.975, 4.699], [4.79, 4.388, 4.275], [0.99, 10.266, 0.286], [1.613, 0.054, 1.703], [9.068, 5.121, 4.67], [11.913, 2.258, 2.986], [3.265, 7.632, 2.391], [4.686, 12.835, 13.383], [1.313, 2.482, 5.128], [9.196, 10.739, 9.787], [7.524, 9.916, 6.072], [9.771, 6.12, 0.138], [1.421, 13.243, 11.948], [4.565, 2.831, 0.044], [11.016, 9.916, 13.45], [0.734, 11.253, 8.541]]}}, "structure_relaxed_by_dft": {"cubic_cell_side_angstrom": 13.91, "positions_angstrom": {"Ge": [[9.31, 3.735, 7.088], [4.361, 5.669, 8.965], [2.959, 6.079, 4.577], [5.966, 8.901, 4.249], [1.519, 6.813, 6.977], [5.649, 10.499, 7.9], [6.726, 11.817, 11.807], [5.517, 6.031, 1.839], [10.563, 12.378, 12.001], [3.86, 2.766, 6.466], [13.896, 7.874, 2.178], [10.862, 7.131, 4.454], [4.144, 13.177, 8.778], [2.672, 11.637, 10.104], [3.33, 6.66, 12.875], [5.011, 10.494, 0.524], [10.708, 13.892, 1.876], [10.333, 5.385, 8.916], [8.626, 3.713, 0.356], [12.421, 7.907, 6.284], [3.226, 9.097, 13.432], [10.882, 0.72, 8.475], [0.537, 13.804, 7.429], [3.078, 2.425, 2.9], [13.39, 9.214, 12.144], [2.522, 4.375, 13.541], [7.42, 7.788, 8.774], [13.068, 12.25, 10.459], [13.368, 5.852, 10.572], [6.498, 4.208, 12.456], [9.438, 3.313, 2.731], [11.114, 9.068, 8.555], [5.032, 10.877, 2.952], [3.371, 12.789, 3.422], [11.946, 4.893, 13.537], [13.272, 2.885, 0.687], [10.039, 11.498, 4.455], [3.356, 2.099, 11.176], [10.088, 2.147, 12.644], [0.18, 13.811, 4.066], [0.488, 5.022, 4.373], [8.641, 11.506, 1.019], [6.57, 0.725, 2.148], [11.96, 9.69, 2.125], [4.527, 7.629, 5.809], [3.106, 7.304, 10.443], [7.581, 0.875, 8.32], [9.066, 7.506, 11.64], [9.97, 12.403, 7.972]], "S": [[3.732, 9.201, 7.135], [4.835, 12.473, 6.844], [9.194, 1.446, 9.796], [8.174, 13.186, 6.87], [10.084, 9.215, 3.469]], "Se": [[7.204, 7.661, 2.649], [5.763, 6.577, 13.012], [4.783, 0.74, 4.057], [6.039, 6.191, 7.245], [8.36, 13.286, 13.119], [12.032, 6.179, 2.655], [1.837, 12.345, 5.175], [7.053, 12.223, 2.936], [5.977, 0.235, 10.021], [7.03, 2.747, 7.031], [3.929, 9.62, 10.985], [12.202, 12.053, 3.004], [0.97, 7.724, 9.498], [13.789, 6.764, 12.921], [11.47, 11.296, 6.488], [11.031, 2.061, 6.528], [13.26, 5.554, 6.648], [2.535, 1.017, 8.476], [5.141, 3.776, 10.182], [11.386, 7.589, 10.625], [8.175, 5.636, 10.185], [1.347, 3.508, 11.677], [2.567, 4.572, 7.853], [1.205, 4.407, 1.63], [12.962, 0.746, 9.617], [9.511, 7.384, 7.466], [7.192, 9.839, 13.644], [11.448, 3.799, 11.441], [8.357, 1.438, 3.742]], "Te": [[12.123, 0.332, 13.479], [0.393, 8.902, 4.718], [4.871, 4.256, 4.272], [1.078, 10.209, 0.332], [1.649, 13.86, 1.746], [8.908, 5.118, 4.728], [11.949, 2.298, 3.016], [3.272, 7.56, 2.388], [4.599, 12.821, 13.401], [1.393, 2.502, 5.183], [9.052, 10.711, 9.755], [7.553, 9.871, 6.056], [9.626, 6.202, 0.127], [1.363, 13.033, 11.826], [4.579, 2.773, 13.866], [11.051, 9.982, 13.472], [0.716, 11.168, 8.407]]}}, "run_times": ["melt and quench on a learned NEP in LAMMPS, and an anneal on PET-MAD-S 1.6, 6 runs (100 atoms): 1,076 to 2,203 s each on 4 vCPUs (AMD EPYC).", "r²SCAN+rVV10 relaxation in VASP, 6 runs (100 atoms): 280 to 1,771 s each on 16 vCPUs (AMD EPYC, Intel Xeon).", "r²SCAN response to a field in VASP, with no result, 2 runs: 105 to 7,357 s each on 16 vCPUs (AMD EPYC).", "r²SCAN+rVV10 elastic constants in VASP, 6 runs (100 atoms): 533 to 978 s each on 16 vCPUs (AMD EPYC, Intel Xeon).", "HSE06 levels in VASP, 4 runs (100 atoms): 182 to 233 s each on 16 vCPUs (AMD EPYC, Intel Xeon).", "r²SCAN optical spectrum in VASP, 4 runs (100 atoms): 315 to 833 s each on 16 vCPUs (AMD EPYC, Intel Xeon).", "r²SCAN response to a field in VASP, 2 runs (100 atoms): 2,011 to 2,682 s each on 16 vCPUs (AMD EPYC).", "r²SCAN+rVV10 force constants in VASP, 2 runs (100 atoms): 582 to 857 s each on 16 vCPUs (AMD EPYC, Intel Xeon)."]}